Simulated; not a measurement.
{"formula": "GaGeTe", "space_group": "R-3m", "property": "infrared spectrum", "method": {"name": "r²SCAN+rVV10, from the harmonic vibrations at Γ and the Born charges, with the response to a field in r²SCAN", "program": "dft", "known_error": "In our tests of r²SCAN on 200 measured infrared and Raman lines of 41 crystals, half of the frequencies were within 1.6% and nine in ten within 7%, soft ones worst, but no intensity was compared with a measurement."}, "notes": ["By symmetry, the optical modes are 3A1g + 3Eg, seen in Raman spectra alone; and 2A2u + 2Eu, seen in infrared spectra alone.", "The lines are at their harmonic, transverse frequencies. Stability away from Γ wasn't calculated. Intensities are areas, averaged over directions and for a mole of the formula as it's written. A relative one has the largest as 100, and is null where symmetry forbids the line. Brackets give the direction of the field that is absorbed. Only the main shares of the kinetic energy are given. A line with no motion named may still stretch bonds.", "The values leave out spin–orbit coupling.", "The remaining notes are on the crystal's structure and ground state.", "Without spin–orbit coupling, a narrow gap in r²SCAN+rVV10 of a compound of Sb, Te, Hg or Tl can be too wide as well as too narrow."], "values": {"infrared_active_lines": 4, "strongest_line_cm-1": 180, "its_intensity_km_per_mol": 209, "total_intensity_km_per_mol": 232, "highest_polar_longitudinal_frequency_cm-1": 276, "lines": [{"frequency_cm-1": 42, "symmetry": "Eg", "relative_intensity": null, "raman_active": true, "kinetic_energy": "Te 65%, Ga 35%"}, {"frequency_cm-1": 57, "symmetry": "Eu (⊥ c)", "relative_intensity": 0, "raman_active": false, "kinetic_energy": "Ge 73%, Te 18%"}, {"frequency_cm-1": 79, "symmetry": "A1g", "relative_intensity": null, "raman_active": true, "kinetic_energy": "Te 79%, Ga 18%"}, {"frequency_cm-1": 143, "symmetry": "A2u (∥ c)", "relative_intensity": 2, "raman_active": false, "kinetic_energy": "Ge 49%, Te 47%"}, {"frequency_cm-1": 180, "symmetry": "Eu (⊥ c)", "relative_intensity": 100, "raman_active": false, "kinetic_energy": "Ga 65%, Te 35%"}, {"frequency_cm-1": 180, "symmetry": "Eg", "relative_intensity": null, "raman_active": true, "kinetic_energy": "Ga 65%, Te 35%"}, {"frequency_cm-1": 210, "symmetry": "A1g", "relative_intensity": null, "raman_active": true, "kinetic_energy": "Ga 43%, Ge 38%, Te 19%"}, {"frequency_cm-1": 273, "symmetry": "A2u (∥ c)", "relative_intensity": 9, "raman_active": false, "kinetic_energy": "Ga 70%, Ge 24%", "motion": "stretches Ga–Ge"}, {"frequency_cm-1": 278, "symmetry": "Eg", "relative_intensity": null, "raman_active": true, "kinetic_energy": "Ge 100%", "motion": "stretches Ge–Ge"}, {"frequency_cm-1": 297, "symmetry": "A1g", "relative_intensity": null, "raman_active": true, "kinetic_energy": "Ge 59%, Ga 38%", "motion": "stretches Ga–Ge"}]}, "structure": {"cell": {"a": 4.05, "c": 35.077}, "sites": [["Ga", "6c", 0, 0, 0.2472], ["Ge", "6c", 0, 0, 0.178], ["Te", "6c", 0, 0, 0.3835]], "relaxed_in": "r²SCAN+rVV10", "starting_structure": "a calculated one from the Materials Project"}, "ground_state": {"method": "r²SCAN+rVV10", "program": "dft", "energy_above_hull_meV_per_atom": 0, "magnetic_order": "none"}, "notes_on_the_results": {"notes": ["The Born charges, as means over directions and each element's atoms, are 1.82 for Ga, −0.06 for Ge and −1.76 for Te."]}, "run_times": {"this_property": ["r²SCAN+rVV10 finite-difference Γ-point phonons with their ground state (6 atoms, 338 k-points): 72 s on 16 vCPUs (AMD EPYC).", "r²SCAN DFPT permittivity and Born charges with their ground state (6 atoms, 338 k-points, 3,600-point k-mesh for the field's response in a reduced basis): 12 min on 32 vCPUs (AMD EPYC).", "Together these used 6.8 vCPU-hours."]}}